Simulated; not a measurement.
{"formula": "Y3Pt7Si4", "space_group": "C2/m", "property": "plasma frequency and Fermi velocity", "method": {"name": "r²SCAN", "program": "The DFT code and BoltzTraP2 26.3.1", "known_error": "In our tests on 28 metals, its plasma frequencies missed the measured ones by 13% in the median and were mostly too high, most of all in the magnets Fe and FeSn, at 1.7 and 2.6 times the measured."}, "notes": ["BoltzTraP2 interpolated the bands from 644 irreducible k-points. The sums over the Fermi surface are at 300 K, without spin–orbit coupling. The plasma frequency is Drude's, unscreened. All electrons are taken to have one mean free path λ, which isn't calculated. Correlations that make electrons heavier are left out."], "values": {"plasma_frequency_eV": 2.88, "rms_fermi_velocity_1e5_m_per_s": 4.1, "resistivity_times_mean_free_path_1e-16_ohm_m2": 25.5, "lowest_plasma_frequency_eV": 2.34, "highest_plasma_frequency_eV": 3.38, "resistivity_times_mean_free_path_along_best_axis_1e-16_ohm_m2": 17.6, "resistivity_times_mean_free_path_along_worst_axis_1e-16_ohm_m2": 38.9}, "structure": {"cell": {"a": 15.415, "b": 4.015, "c": 9.403, "beta": 125.14}, "sites": [["Y", "2a", 0, 0, 0], ["Y", "4i", 0.3285, 0, 0.3314], ["Pt", "2c", 0, 0, 0.5], ["Pt", "4i", 0.1693, 0, 0.4179], ["Pt", "4i", 0.3044, 0, 0.9557], ["Pt", "4i", 0.4921, 0, 0.7348], ["Si", "4i", 0.1108, 0, 0.8251], ["Si", "4i", 0.3315, 0, 0.7271]], "relaxed_in": "r²SCAN", "starting_structure": "a calculated one from the Alexandria database"}, "ground_state": {"method": "r²SCAN", "program": "dft", "energy_above_hull_meV_per_atom": 14, "magnetic_order": "none"}, "notes_on_the_results": {"notes": ["The plasma frequency is 3.38 eV along b, 2.83 at 8° from a and 2.34 at 8° from the normal to the ab plane, with a root mean square of 2.88. On their own k-mesh, these sums have 0.32 states per eV and atom at the Fermi level.", "The resistivity times λ is 17.6 × 10⁻¹⁶ Ω m² along b, 28.8 at 11° from a and 38.9 at 11° from the normal to the ab plane, with a harmonic mean of 25.5."]}, "run_times": {"this_property": ["r²SCAN single point with band energies, 5 runs (14 atoms, 225 k-points): from 15 s (bands at 95 k-points) to 31 s (bands at 644 k-points) on 16 vCPUs (AMD EPYC), summing to 1.8 min.", "BoltzTraP2, band interpolation and Boltzmann transport, 3 runs (14 atoms, 7 bands): from 3 s (95 irreducible k-points) to 5 s (644 irreducible k-points) on 4 vCPUs (AMD EPYC), summing to 11 s.", "Together these used 30 vCPU-minutes."]}}